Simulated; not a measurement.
{"formula": "CoSbS2", "space_group": "R-3m", "property": "plasma frequency and Fermi velocity", "method": {"name": "r²SCAN", "program": "The DFT code and BoltzTraP2 26.3.1", "known_error": "In our tests on 28 metals, its plasma frequencies missed the measured ones by 13% in the median and were mostly too high, most of all in the magnets Fe and FeSn, at 1.7 and 2.6 times the measured."}, "notes": ["BoltzTraP2 interpolated the bands from 319 irreducible k-points. The sums over the Fermi surface are at 300 K, without spin–orbit coupling. The plasma frequency is Drude's, unscreened. All electrons are taken to have one mean free path λ, which isn't calculated. Correlations that make electrons heavier are left out."], "structure": {"cell": {"a": 3.364, "c": 23.197}, "sites": [["Co", "3a", 0, 0, 0], ["Sb", "3b", 0, 0, 0.5], ["S", "6c", 0, 0, 0.3825]], "relaxed_in": "r²SCAN", "starting_structure": "a calculated one from the Alexandria database"}, "values": {"plasma_frequency_eV": 5.34, "rms_fermi_velocity_1e5_m_per_s": 11.6, "resistivity_times_mean_free_path_1e-16_ohm_m2": 20.2, "lowest_plasma_frequency_eV": 1.68, "highest_plasma_frequency_eV": 6.43, "resistivity_times_mean_free_path_along_best_axis_1e-16_ohm_m2": 14.0, "resistivity_times_mean_free_path_along_worst_axis_1e-16_ohm_m2": 193}, "ground_state": {"method": "r²SCAN", "program": "dft", "energy_above_hull_meV_per_atom": 56, "magnetic_order": "none"}, "notes_on_the_results": {"notes": ["The plasma frequency is 6.43 eV in the ab plane and 1.68 along c, with a root mean square of 5.34. On their own k-mesh, these sums have 0.15 states per eV and atom at the Fermi level.", "The resistivity times λ is 14.0 × 10⁻¹⁶ Ω m² in the ab plane and 193 along c, with a harmonic mean of 20.2."]}, "run_times": {"this_property": ["r²SCAN single point with band energies, 3 runs (4 atoms, 722 k-points): from 8 s (bands at 104 k-points) to 25 s (bands at 319 k-points) on 4 vCPUs, summing to 45 s.", "BoltzTraP2, band interpolation and Boltzmann transport, 2 runs (4 atoms, 2 bands): 5 s (104 irreducible k-points) and 6 s (319 irreducible k-points) on 4 vCPUs (AMD EPYC).", "Together these used 3.7 vCPU-minutes."]}}